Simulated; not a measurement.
{"formula": "Ta2V0.25Mg0.75O6", "space_group": "P4_2/mnm", "property": "random alloy", "of": {"alloy": "Ta2V1-xMgxO6", "x": 0.75}, "method": {"name": "r²SCAN+U (U = 1 eV on V) on a special quasirandom cell of 108 atoms, at 0 K and without the entropy of mixing; the gap is HSE06's without spin–orbit coupling, from that cell's highest filled level to its lowest empty one", "program": "The DFT code, and icet 4.0 for the arrangement", "known_error": "In our tests on seven magnetic oxides of Ti or V, HSE06's gap was 0.9 to 2.2 eV wider than the measured one."}, "notes": ["The gap is that of one small arrangement, whose outermost levels may lie on a few atoms, so it can differ in a larger cell.", "In our tests two codes' mixing energies differed by up to 1.3 meV per atom, which here would be 0.06 eV in the interaction parameter.", "r²SCAN+U can choose the wrong magnetic order for an end member, or give one to a crystal that really has none.", "The cell holds only 3 V atoms, so it is a rough stand-in for a random alloy.", "The distances are means over each shared site's 6 nearest atoms.", "The formation energy is relative to bcc Ta, hcp Mg, V's fitted energy and O₂'s fitted energy.", "Our list of phases has no other structure of this formula, so none was compared."], "structure": {"cell": {"a": 4.738, "c": 9.179}, "sites": [["Ta", "4e", 0, 0, 0.3318], [{"V": 0.25, "Mg": 0.75}, "2a", 0, 0, 0], ["O", "4f", 0.3112, 0.3112, 0], ["O", "8j", 0.2971, 0.2971, 0.3242]], "relaxed_in": "r²SCAN+U", "starting_structure": "one between the relaxed Ta2VO6 and MgTa2O6, both begun in the structure of Ta2VO6, which is a measured one from the Crystallography Open Database"}, "values": {"band_gap_eV": 1.62, "mixing_energy_meV_per_atom": 0.1, "interaction_parameter_eV_per_shared_site": 0.005, "formation_energy_eV_per_atom": -3.183, "net_spin_moment_μB_per_atom": null, "mean_sizes_of_spin_moments_in_atomic_spheres_μB": {"V": 2.12}, "density_g_per_cm3": 7.88, "volume_Å3_per_atom": 11.45, "volume_above_vegards_law_percent": 0.0, "mean_nearest_neighbour_distances_Å": {"V–O": 2.12, "Mg–O": 2.1}}, "ground_state": {"method": "r²SCAN+U", "program": "dft", "energy_above_hull_meV_per_atom": 5}, "notes_on_the_results": {"notes": ["Among measured and predicted phases the hull is of MgTa2O6 (Pbcn) and Ta2VO6 (P4_2/mnm), and lies 5 meV per atom below the end members in this structure, from which the mixing energy is taken.", "The cell's spins were started in the antiferromagnetic order that was found for Ta2VO6. No other start was tried, so a lower state may exist, and a real alloy's spins may be disordered. The mixing energy is taken from each end member's own lowest state, which for MgTa2O6 has no moments.", "The cell's net moment of 0.03 μB per atom doesn't count as a value, since it depends on how this one arrangement shares the atoms between the two directions of spin.", "The structure is the supercell's average, in Ta2VO6's symmetry, and the atoms lie up to 0.05 Å from its sites. A learned potential took the relaxation's first steps, and DFT finished it.", "The MgTa₂O₆ on the hull lies 6 meV per atom below a measured form, which is in space group P4_2/mnm (COD 2002433)."]}, "run_times": {"this_property": ["r²SCAN+U single point, 7 runs (18 atoms): from 8 s (100 k-points, light settings) to 17 s (192 k-points, spin-polarised) on 4 vCPUs (AMD EPYC), summing to 82 s.", "r²SCAN+U single point, 7 runs (spin-polarised): from 8 s (18 atoms, 256 k-points) to 7.9 min (108 atoms, 45 k-points) on 16 vCPUs (AMD EPYC), summing to 9.4 min.", "r²SCAN+U relaxation, 2 runs (spin-polarised, 6 steps): 11 s (18 atoms, 100 k-points) and 6.1 min (108 atoms, 18 k-points) on 16 vCPUs (AMD EPYC).", "r²SCAN+U single point with band energies, 5 runs (spin-polarised): from 20 s (36 atoms, 32 k-points, bands at 14 k-points) to 18 min (108 atoms, 45 k-points, bands at 87 k-points) on 16 vCPUs (AMD EPYC), summing to 29 min.", "r²SCAN+U+SOC single point with band energies (36 atoms, 32 k-points, bands at 14 k-points): 4.9 min on 16 vCPUs (AMD EPYC).", "The learned potential PET-MAD, first guess at the structure, which DFT may not use (18 atoms): 14 s on 4 vCPUs (Intel Xeon).", "r²SCAN single point, 2 runs (18 atoms): 11 s (75 k-points, spin-polarised) and 11 s (192 k-points) on 4 vCPUs (AMD EPYC).", "r²SCAN relaxation (18 atoms, 75 k-points, 6 steps): 9 s on 4 vCPUs (AMD EPYC).", "r²SCAN single point with band energies (18 atoms, 192 k-points, bands at 59 k-points): 8 s on 16 vCPUs (AMD EPYC).", "r²SCAN single point with band energies, 2 runs (18 atoms, 192 k-points): 11 s (bands at 10 k-points) and 12 s (bands at 7 k-points) on 4 vCPUs (AMD EPYC).", "The learned potential PET-OMat, relaxations of the shaken end members, with the choice of their supercell (108 atoms): 38 s on 4 vCPUs (Intel Xeon).", "icet and the learned potential PET-OMat, search for a special quasirandom structure, and its relaxation to start DFT from (108 atoms): 30 s on 4 vCPUs (Intel Xeon).", "HSE06 single point with band energies (108 atoms, 8 k-points, bands at 2 k-points, spin-polarised): 12 min on 32 vCPUs (AMD EPYC).", "Together these used 20 vCPU-hours.", "Of these, the runs added for a random alloy's supercell (methods run: r²SCAN+U, a learned potential, r²SCAN, HSE06) used 18 vCPU-hours.", "A calculation may also rest on runs that weren't added for it.", "Its runs, timed or not, include those on its pure end members."]}}